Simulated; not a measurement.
{"formula": "Gd4Cu2O", "space_group": "I4/mmm", "property": "orbital make-up of the electronic states", "method": {"name": "r²SCAN, with Löwdin's projections of the states", "program": "our DFT code", "known_error": "In our tests on 61 crystals, our DFT code and VASP agreed within 0.05 eV on a centre and 1 point on a share nine times in ten, but another choice of orbitals often changes a share by 10 to 60% of itself, and typically moves a centre by 0.1 eV, or by 0.3 for an early metal's d and 0.7 for a metal's p."}, "notes": ["Our DFT code projects the states on free atoms' orbitals, made orthogonal by Löwdin's method, and our own script averages over energy, so counts and shares are approximate.", "A shell's centre is the mean energy of the middle 80% of its filled states, over all its element's atoms, and its marks are the means around their 10% and 90% points. Its count includes its share of the bonds, so a formally empty shell has one too.", "What a shell has below the lowest energy that is counted, as in the 2s bands of N, O and F, is left out, so its count can be short.", "r²SCAN puts Gd's filled 4f states about 3 eV too high, and its empty ones too low.", "Energies are from the Fermi level, and states are counted down to −12 eV. A shell may have gaps between its marks, so its centre is a mean and needn't be a level. Weight in a distant band can pull a mark far out, and the centre too.", "Densities of states are of both spins, and are converged to about 5%, except beside narrow peaks and in dips. Those at the Fermi level are averaged over about 0.1 eV, so beside a steep edge they take in its tail.", "The rest of the states lies in shells that aren't named, such as most elements' outer s, or in no orbital, as between the atoms. Most metals' empty p shells aren't projected on, so their neighbours' counts and shares take in part of that weight.", "The d shell of Gd is wide enough to take in part of the neighbours' states, so its weight in the filled states and at the Fermi level can be too high.", "These states are calculated without spin–orbit coupling, which would split Gd 4f.", "The remaining notes are on the crystal's structure and ground state.", "r²SCAN can choose the wrong magnetic order in a metal."], "caution": "The crystal's structure or ground state is in some doubt; see the notes after the results.", "values": {"filled_shells": {"Gd 5d": {"electrons_per_atom": 2.1, "centre_eV": -1.67, "lower_mark_eV": -5.0, "upper_mark_eV": -0.2}, "Gd 4f": {"electrons_per_atom": 7.0, "centre_eV": -5.44, "lower_mark_eV": -5.8, "upper_mark_eV": -5.0}, "Cu 3d": {"electrons_per_atom": 9.6, "centre_eV": -3.13, "lower_mark_eV": -3.5, "upper_mark_eV": -2.9}, "O 2p": {"electrons_per_atom": 4.8, "centre_eV": -5.72, "lower_mark_eV": -6.5, "upper_mark_eV": -4.3}}, "states_at_the_fermi_level_per_eV_per_atom": 0.85, "mean_states_per_eV_per_atom_in_ranges_from_the_fermi_level": {"−1.5 to 0 eV": 0.67, "−0.3 to 0 eV": 0.91, "0 to 0.3 eV": 0.61, "0 to 1.5 eV": 1.64}, "shares_at_the_fermi_level_percent": {"Gd 5d": 77, "Gd 4f": 4, "Cu 3d": 3, "O 2p": 1, "the rest": 17}, "states_at_the_fermi_level_per_eV_per_atom_of_its_element": {"Gd 5d": 1.15, "Gd 4f": 0.056, "Cu 3d": 0.08, "O 2p": 0.032}}, "structure": {"cell": {"a": 4.727, "c": 13.9}, "sites": [["Gd", "4c", 0, 0.5, 0], ["Gd", "4e", 0, 0, 0.1871], ["Cu", "4e", 0, 0, 0.3803], ["O", "2a", 0, 0, 0]], "relaxed_in": "r²SCAN", "starting_structure": "a calculated one from the Alexandria database"}, "ground_state": {"method": "r²SCAN", "program": "our DFT code", "energy_above_hull_meV_per_atom": 87, "magnetic_order": "antiferromagnetic", "kind_of_order_is_decided_in_this_method": false}, "repeats": [{"of": "the analysis of the shells", "report": ["Our own script projected VASP's r²SCAN states of our DFT code's structure on free atoms' orbitals, made orthogonal by Löwdin's method, so counts and shares are approximate.", "Filled states per atom, of the shells that this analysis covers, with their centre, and in brackets their mean energies around the 10% and the 90% mark: Gd 5d, 2.1 electrons at −1.66 eV (−5.01 to −0.17); Gd 4f, 7.0 electrons at −5.61 eV (−5.95 to −5.18); Cu 3d, 9.6 electrons at −3.15 eV (−3.47 to −2.93); O 2p, 4.8 electrons at −5.71 eV (−6.51 to −4.30).", "Energies are from the Fermi level, and states are counted down to −12 eV. A shell may have gaps between its marks, and a little weight in a distant band can pull either one far out. The d shell of Gd is wide enough to take in part of its neighbours' states, so its count can be too high."]}, {"of": "the analysis of the Fermi level", "report": ["Our own script projected VASP's r²SCAN states of our DFT code's structure on free atoms' orbitals, made orthogonal by Löwdin's method, so counts and shares are approximate.", "States at the Fermi level, per eV and per atom of each element: Gd 5d 1.161, Gd 4f 0.069, Cu 3d 0.080 and O 2p 0.031. So the states there are 76% Gd 5d, 5% Gd 4f, 3% Cu 3d, 1% O 2p and 16% in other orbitals. The d shell of Gd is wide enough to take in part of its neighbours' states, so its share can be too high.", "All the states, of both spins, per eV and atom: 0.867 at the Fermi level. Below it they average 0.906 over 0.3 eV and 0.673 over 1.5 eV, and above it 0.615 and 1.804.", "Within 1.5 eV of the Fermi level, and averaged over about 0.1 eV, that density is highest (7.79) at +1.25 eV, and stays above half of that from +1.07 to +1.33 eV. It is lowest (0.23) at +0.55 eV."]}], "notes_on_the_results": {"notes": ["Within 1.5 eV of the Fermi level the density of states, per eV and atom and averaged over about 0.1 eV, is highest (7.53) at +1.40 eV. Within 1.5 eV of the Fermi level it is lowest (0.21) at +0.55 eV.", "The remaining notes are on the crystal's structure and ground state.", "The magnetic order is undecided, since the lowest states are too close to rank with confidence."]}, "run_times": {"this_property": ["Our DFT code, r²SCAN single point with density of states (14 atoms, 192 k-points, 980-point k-mesh for the density of states, spin-polarised): 65 s on 16 vCPUs (AMD EPYC)."]}}